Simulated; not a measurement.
{"defect": "Y in place of Al", "place": "2.7 Å from the electrode's outer plane at interface 1", "stack": "amorphous Al₂O₃ between Mo(110) electrodes", "series": ["Y in place of the oxide's cation, in a stack of amorphous Al₂O₃ between Mo(110) electrodes, by its depth", "Impurities in place of the oxide's cation at interface 1, in a stack of amorphous Al₂O₃ between Mo(110) electrodes, by the element", "Y in place of the oxide's cation at the interface, for amorphous Al₂O₃ between electrodes, by the electrode"], "model": "The clean cell has 245 atoms and an area of 112 Å², with sides of 10.3 and 10.9 Å. It repeats the electrode and the oxide with no vacuum, so it's a shorted capacitor with two interfaces, whose outer planes of metal are 18.4 Å apart. The electrode is 5 atomic planes of bcc Mo(110). It has r²SCAN's lattice. The oxide has its exact formula, with no further oxygen for the electrode. So thin a glass lies partly in layers along the electrodes. The learned potential PET-MAD melted the oxide and cooled it over 19 ps to its bulk's density, with springs that kept the electrode whole and the layers from mixing. r²SCAN took the lowest of 3 such stacks, moved oxygen between its faces and its middle to let out a frozen charge, tried 56 local disturbances on it (none of the last round lowered it by over 0.06 eV), and relaxed its atoms and period. It is one model, and a real interface has many structures. A barrier comes from a straight line through the oxide's inner potentials, extended towards the metal, though in a glass they can bend. ", "method": "Plane-wave PAW DFT, with waves that fade out about a cutoff of 510 eV and end at 561, a shifted 2×2×1 k-mesh and 0.2 eV of Gaussian smearing, extrapolated to none. The meta-GGA r²SCAN relaxed all the atoms. The screened hybrid HSE06, the meta-GGA LAK and the GGA PBEsol are single points on its structures. Each functional's last run had a search for lower electronic states, and a free spin unless a note says otherwise. A hybrid gives the oxide the widest gap of these, and is the least suited to the metal. The learned potential PET-MAD relaxed 25 starts at this site. r²SCAN relaxed 3 of the resulting forms. Before r²SCAN's lowest form was chosen, another learned potential relaxed 64 distortions of the best so far, and r²SCAN relaxed 2 of the new forms that it gave. The lattice is the clean stack's. Every formation energy includes r²SCAN's step to a 4×4×1 mesh, which is +0.02 eV. The oxide's band edges are its bulk's in the same functional, lined up by the potential at its inner atoms. A glass's lie in the tails of its bands. The cell is neutral, so any charge on the defect comes from the electrodes, whose Fermi level sets it. Every value is for this cell's 8.9 × 10¹³ defects per cm², with no correction to a lone defect. Inside the oxide that density favours smaller charges, lowers a positive defect's levels and raises a negative one's. No value has vibrations or temperature.", "known_errors": "Against 10 measured barriers for electrons, in stacks with stoichiometric interfaces, HSE06 was 1.34 eV off on average (42% of their size), mostly too low. That failed our check, as it did no better between like cases than predicting no change. Against 8 measured barriers for electrons, in stacks with oxidised interfaces, HSE06 was 0.80 eV off on average (25% of their size), mostly too low. That failed our check, as it did no better between like cases than predicting no change. A defect's shift of the barrier had the measured sign in 9 of 9 cases in HSE06, as a median over sites, though 7 of those medians were under 0.1 eV. No formation energy or size of a shift was checked. Where this model's barriers differ from a real gate's, a defect inside the oxide can take another charge there, and its energy differs by about its charge times that. In r²SCAN, doubling the cell's area (at one k-point) lowered the formation energies of charged defects inside the oxide by 0.07 to 0.21 eV in HfO₂ (four cases, averaging 3.5% of their mean size) and by 0.4 to 0.5 eV in SiO₂ (three, 23%). It moved two in amorphous Al₂O₃ by −0.1 and +0.7 eV, the second of which had rebuilt the small cell's glass, and two at an interface by up to 0.06 eV. A harder search, from other random starts, agreed within 0.02 eV in 22 of 23 sampled cases, and lowered one O vacancy in a glass by 1.4 eV (23%). Both used only PET-MAD. Further starts from another learned potential lowered 5 of 50 cases by over 0.1 eV, by a median of 0.4 eV (19%) and up to 4.8, and the method says whether this case had those. No search annealed, so a lower form can still be missed, above all in a glass.", "notes": ["In r²SCAN the bonding also changed over 5 Å from the defect (5 bonds), which is particular to this model, and the bands' shifts include that dipole. Atoms there moved by up to 1.1 Å, so in another cell the energy could differ by half an eV or more.", "The barrier's shift is this form's, and not the defect's in general. In r²SCAN another form, in which no atom has left its site, is 0.40 eV higher, and at this cell's density shifts it by +0.06 eV instead of +0.33."], "conventions": "A formation energy exchanges atoms with hcp Y and fcc Al. A solid element has its r²SCAN structure and no spin, and a hybrid's energy for a metal is a doubtful zero. Edges and peaks count from the Fermi level, and the near atoms' places from the defect, with z rising through the oxide from interface 1 to 2. The barrier runs from the Fermi level to the oxide's conduction edge. The bands' shift fades towards a far electrode because the two are shorted. The barrier's shift follows that of the bands back to the nearer interface, and a positive one raises the electrode's effective work function. A peak is one in the density of Kohn–Sham states on the oxide's atoms near the defect, between −5 and +2.8 eV, and isn't a charge transition level. An orbital of both spins that lay wholly on those atoms would count as two states.", "the_site_in_the_clean_stack_in_r²SCAN": [{"atom": "Al180", "bonds_angstrom": ["O 1.72", "O 1.76", "O 1.77", "O 1.79"], "bader_charge": 2.58}], "formation_energy_eV": {"HSE06": -1.27, "LAK": -0.8, "r²SCAN": -1.08, "PBEsol": -1.21}, "electron_barrier_of_the_clean_interface_eV": {"HSE06": 1.88, "LAK": 1.63, "r²SCAN": 1.53, "PBEsol": 1.1}, "shift_of_that_barrier_eV": {"HSE06": 0.33, "LAK": 0.34, "r²SCAN": 0.33, "PBEsol": 0.3}, "agreement_of_the_functionals": {"formation_energy": "the same sign in all, with a spread of 0.47 eV, or 43% of its mean size", "shift_of_the_barrier": "the same sign in all, with a spread of 0.04 eV, or 12% of its mean size"}, "relaxed_structure": {"r²SCAN": {"bonds_angstrom": {"Y246": {"O84": 2.16, "O115": 2.21, "O189": 2.22, "O110": 2.23, "O103": 2.25}}, "new_bonds_between_host_atoms_angstrom": {"Mo66–O147": 2.27, "Mo67–O147": 2.48, "Mo76–Al199": 2.86, "O94–Al141": 1.97, "O103–Al141": 2.04, "O113–Al186": 2.13, "Al125–O204": 2.03, "Al203–O210": 1.98}, "broken_bonds_angstrom": {"Mo66–O86": 3.48, "Mo67–O86": 3.33, "Mo73–Al199": 3.41, "O98–Al203": 2.48, "Al135–O198": 2.77, "O147–Al199": 3.25, "Al153–O210": 2.66, "O161–Al215": 3.34}, "largest_move_of_a_host_atom_angstrom": {"within 5 Å": 1.37, "beyond": 1.06}, "near_atoms_angstrom": {"Y246": [0.0, 0.0, 0.0], "O84": [0.31, 1.48, -1.53], "O115": [-1.63, 1.03, 1.07], "O189": [0.84, 0.95, 1.83], "O110": [-1.03, -1.95, -0.38], "O103": [1.46, -1.66, 0.45], "Al153": [-0.72, 1.28, 2.57], "Mo73": [1.34, 0.18, -2.81], "Al125": [0.29, -3.08, 0.48], "O169": [-2.92, 0.48, -1.24], "Mo74": [-1.43, 0.99, -2.75], "Mo78": [-1.12, -1.81, -2.62], "Al199": [3.01, -1.54, -0.39], "Al238": [-3.31, 0.62, 0.67], "O217": [0.28, -2.58, 2.27], "Al143": [2.32, 0.82, 2.72], "O133": [2.96, 2.22, -0.33]}}}, "other_minima_without_the_electronic_search": {"r²SCAN": [{"eV_higher": 0.19, "bonded_to": "five O"}, {"eV_higher": 0.4, "bonded_to": "five O"}, {"eV_higher": 0.64, "bonded_to": "five O and one Mo"}, {"eV_higher": 0.9, "bonded_to": "six O"}]}, "electrons": {"HSE06": {"oxide_edges_nearest_the_defect_in_the_clean_stack_eV": {"valence": -3.57, "conduction": 1.87}, "those_edges_as_the_layer_of_defects_shifts_them_eV": {"valence": -3.54, "conduction": 1.9}, "peaks_that_it_adds_in_that_gap": "none found", "bader_electrons_gained_by_the_electrode": -0.31, "bader_charges": {"Y246": 2.19, "O84": -1.28, "O115": -1.64, "O189": -1.66, "O110": -1.6, "O103": -1.71}, "their_changes_from_the_clean_stack": {"O84": 0.17, "O115": 0.07, "O189": 0.06, "O110": 0.0, "O103": 0.02}, "spin_on_the_near_atoms_muB": 0.0, "shift_of_the_oxide's_bands_eV_by_distance_from_that_interface": {"4 Å": 0.05, "7 Å": 0.23, "10 Å": 0.25, "12 Å": 0.2, "15 Å": 0.1}}, "LAK": {"oxide_edges_nearest_the_defect_in_the_clean_stack_eV": {"valence": -2.86, "conduction": 1.62}, "those_edges_as_the_layer_of_defects_shifts_them_eV": {"valence": -2.82, "conduction": 1.66}, "peaks_that_it_adds_in_that_gap": "none found", "bader_electrons_gained_by_the_electrode": -0.35, "bader_charges": {"Y246": 2.19, "O84": -1.29, "O115": -1.65, "O189": -1.67, "O110": -1.6, "O103": -1.71}, "their_changes_from_the_clean_stack": {"O84": 0.18, "O115": 0.08, "O189": 0.06, "O110": 0.01, "O103": 0.03}, "spin_on_the_near_atoms_muB": 0.0, "shift_of_the_oxide's_bands_eV_by_distance_from_that_interface": {"4 Å": 0.05, "7 Å": 0.23, "10 Å": 0.26, "12 Å": 0.19, "15 Å": 0.09}}, "r²SCAN": {"oxide_edges_nearest_the_defect_in_the_clean_stack_eV": {"valence": -2.85, "conduction": 1.52}, "those_edges_as_the_layer_of_defects_shifts_them_eV": {"valence": -2.82, "conduction": 1.55}, "peaks_that_it_adds_in_that_gap": "none found", "bader_electrons_gained_by_the_electrode": -0.28, "bader_charges": {"Y246": 2.17, "O84": -1.25, "O115": -1.64, "O189": -1.66, "O110": -1.59, "O103": -1.71}, "their_changes_from_the_clean_stack": {"O84": 0.19, "O115": 0.08, "O189": 0.07, "O110": 0.01, "O103": 0.03}, "spin_on_the_near_atoms_muB": 0.0, "shift_of_the_oxide's_bands_eV_by_distance_from_that_interface": {"4 Å": 0.04, "7 Å": 0.23, "10 Å": 0.25, "12 Å": 0.19, "15 Å": 0.09}}, "PBEsol": {"oxide_edges_nearest_the_defect_in_the_clean_stack_eV": {"valence": -2.52, "conduction": 1.09}, "those_edges_as_the_layer_of_defects_shifts_them_eV": {"valence": -2.51, "conduction": 1.1}, "peaks_that_it_adds_in_that_gap": "none found", "bader_electrons_gained_by_the_electrode": -0.21, "bader_charges": {"Y246": 2.08, "O84": -1.2, "O115": -1.6, "O189": -1.62, "O110": -1.55, "O103": -1.67}, "their_changes_from_the_clean_stack": {"O84": 0.19, "O115": 0.09, "O189": 0.07, "O110": 0.01, "O103": 0.02}, "spin_on_the_near_atoms_muB": 0.0, "shift_of_the_oxide's_bands_eV_by_distance_from_that_interface": {"4 Å": 0.03, "7 Å": 0.2, "10 Å": 0.22, "12 Å": 0.18, "15 Å": 0.08}}}, "run_times": ["search of the defect's forms with the learned potential PET-MAD (245 atoms): 393 s on 16 vCPUs (Intel Xeon).", "relaxation with r²SCAN, 7 runs (245 atoms): 64 to 2,675 s each on 16 vCPUs (AMD EPYC, AMD EPYC 9755, Intel Xeon, Intel Xeon 6975P-C).", "single point with r²SCAN, 4 runs (245 atoms): 315 to 805 s each on 16 vCPUs (AMD EPYC, AMD EPYC 9755, Intel Xeon 6975P-C).", "relaxations with a learned potential, and not DFT (245 atoms): 11 s on one shared H100.", "single point with HSE06 (245 atoms): 140 s on one H200.", "single point with HSE06 (245 atoms): 150 s on one H100.", "single point with LAK, 2 runs (245 atoms): 856 to 2,216 s each on 16 vCPUs (AMD EPYC, AMD EPYC 9755).", "single point with PBEsol, 2 runs (245 atoms): 399 to 755 s each on 16 vCPUs (AMD EPYC, Intel Xeon)."]}